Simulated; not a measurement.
{"formula": "Mg4Ag2Ga3", "space_group": "C2/m", "property": "orbital make-up of the electronic states", "method": {"name": "r²SCAN, with Löwdin's projections of the states", "program": "our DFT code", "known_error": "In our tests on 61 crystals, our DFT code and VASP agreed within 0.05 eV on a centre and 1 point on a share nine times in ten, but another choice of orbitals often changes a share by 10 to 60% of itself, and typically moves a centre by 0.1 eV, or by 0.3 for an early metal's d and 0.7 for a metal's p."}, "notes": ["Our DFT code projects the states on free atoms' orbitals, made orthogonal by Löwdin's method, and our own script averages over energy, so counts and shares are approximate.", "A shell's centre is the mean energy of the middle 80% of its filled states, over all its element's atoms, and its marks are the means around their 10% and 90% points. Its count includes its share of the bonds, so a formally empty shell has one too.", "Energies are from the Fermi level, and states are counted down to −12 eV, or −17 for Ga 4s and Ga 4p. A shell may have gaps between its marks, so its centre is a mean and needn't be a level. Weight in a distant band can pull a mark far out, and the centre too.", "Densities of states are of both spins, and are converged to about 5%, except beside narrow peaks and in dips. Those at the Fermi level are averaged over about 0.1 eV, so beside a steep edge they take in its tail.", "The rest of the states lies in shells that aren't named, such as most elements' outer s, or in no orbital, as between the atoms. Most metals' empty p shells aren't projected on, so their neighbours' counts and shares take in part of that weight."], "structure": {"cell": {"a": 9.013, "b": 4.336, "c": 8.651, "beta": 103.7}, "sites": [["Mg", "4i", 0.0255, 0, 0.3301], ["Mg", "4i", 0.3444, 0, 0.104], ["Ag", "4i", 0.3036, 0, 0.7591], ["Ga", "2a", 0, 0, 0], ["Ga", "4i", 0.35, 0, 0.4438]], "relaxed_in": "r²SCAN", "starting_structure": "a calculated one from the Alexandria database"}, "values": {"filled_shells": {"Ag 4d": {"electrons_per_atom": 9.8, "centre_eV": -5.51, "lower_mark_eV": -6.0, "upper_mark_eV": -4.6}, "Ga 4s": {"electrons_per_atom": 1.5, "centre_eV": -6.28, "lower_mark_eV": -9.1, "upper_mark_eV": -1.7}, "Ga 4p": {"electrons_per_atom": 3.0, "centre_eV": -3.14, "lower_mark_eV": -6.7, "upper_mark_eV": -0.7}}, "states_at_the_fermi_level_per_eV_per_atom": 0.29, "mean_states_per_eV_per_atom_in_ranges_from_the_fermi_level": {"−1.5 to 0 eV": 0.31, "−0.3 to 0 eV": 0.29, "0 to 0.3 eV": 0.31, "0 to 1.5 eV": 0.33}, "shares_at_the_fermi_level_percent": {"Ga 4p": 49, "Ga 4s": 11, "Ag 4d": 4, "the rest": 36}, "states_at_the_fermi_level_per_eV_per_atom_of_its_element": {"Ag 4d": 0.049, "Ga 4s": 0.094, "Ga 4p": 0.44}}, "ground_state": {"method": "r²SCAN", "program": "our DFT code", "energy_above_hull_meV_per_atom": 78, "magnetic_order": "none"}, "notes_on_the_results": {"notes": ["Within 1.5 eV of the Fermi level the density of states, per eV and atom and averaged over about 0.1 eV, is highest (0.39) at +1.40 eV. Within 1.5 eV of the Fermi level it is lowest (0.27) at −0.45 eV."]}, "run_times": {"this_property": ["Our DFT code, r²SCAN single point with density of states (9 atoms, 405 k-points, 2,312-point k-mesh for the density of states): 40 s on 16 vCPUs (Intel Xeon)."]}}